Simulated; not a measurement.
{"formula": "Ni6ZnP", "space_group": "R-3m", "property": "electric field gradients and quadrupole couplings", "method": {"name": "r²SCAN", "program": "our DFT code", "known_error": "In our tests on 74 crystals, none a known magnet or with a U, 83 quadrupole couplings lay typically 10% from the measured ones, but small ones can be far off, and in four salts with nearly degenerate d orbitals Fe's Mössbauer splittings were mostly 1.6 to 3 times too large."}, "notes": ["The gradients are for atoms at rest. Vzz is the tensor's principal value of largest size. A coupling is the size of eQVzz/h, for the isotope's tabulated quadrupole moment Q (Stone, IAEA, INDC(NDS)-0833, 2021). A site's number counts its element's sites in the structure's order.", "The gradients are those of the magnetic state, whose order, uneven filling of the orbitals or slight distortion can give a site a gradient or an asymmetry that the structure's symmetry forbids. Where it makes a site's atoms differ, the largest is given. An NQR line leaves out the hyperfine field of that order, which would split it."], "caution": "Some of these results are doubtful; see the notes after them.", "structure": {"cell": {"a": 3.937, "c": 19.266}, "sites": [["Ni", "6c", 0, 0, 0.1326], ["Ni", "6c", 0, 0, 0.261], ["Ni", "6c", 0, 0, 0.3887], ["Zn", "3a", 0, 0, 0], ["P", "3b", 0, 0, 0.5]], "relaxed_in": "r²SCAN", "starting_structure": "a calculated one from the Alexandria database"}, "values": {"sites": {"Ni1": {"Vzz_1e21_V_per_m2": -2.3, "asymmetry": 0.0, "isotope": "61Ni", "quadrupole_coupling_size_MHz": 9.01, "highest_NQR_line_MHz": 4.51}, "Ni2": {"Vzz_1e21_V_per_m2": -1.85, "asymmetry": 0.0, "isotope": "61Ni", "quadrupole_coupling_size_MHz": 7.26, "highest_NQR_line_MHz": 3.63}, "Ni3": {"Vzz_1e21_V_per_m2": -1.48, "asymmetry": 0.0, "isotope": "61Ni", "quadrupole_coupling_size_MHz": 5.78, "highest_NQR_line_MHz": 2.89}, "Zn": {"Vzz_1e21_V_per_m2": -1.45, "asymmetry": 0.0, "Vzz_axis": "along c (towards a neighbouring Ni)", "isotope": "67Zn", "quadrupole_coupling_size_MHz": 4.29, "highest_NQR_line_MHz": 1.29}, "P": {"Vzz_1e21_V_per_m2": -4.04, "asymmetry": 0.0}}}, "ground_state": {"method": "r²SCAN", "program": "our DFT code", "energy_above_hull_meV_per_atom": 95, "magnetic_order": "antiferromagnetic", "kind_of_order_is_decided_in_this_method": false}, "notes_on_the_results": {"notes": ["The gradient at Ni1, Ni2 and Ni3 is less sure than the known error says. In our repeats of gradients over 0.3 × 10²¹ V/m² that passed our other checks, our DFT code's and VASP's sizes differed by over a quarter at 17 of 48 sites of Ni and 12 of 44 of Ir, against 4% of all others.", "At Ni1, Ni2, Ni3 and P, a coarser mesh of k-points may change the gradient by up to a quarter, or by 0.04 × 10²¹ V/m² where it is small.", "The remaining notes are on the crystal's structure and ground state.", "The magnetic order is undecided, since the lowest states are too close to rank with confidence. Only some starts reach its moments, and DFT often gives such a metal moments that the real one lacks, so this one's may not be real."]}, "run_times": {"this_property": ["Our DFT code, r²SCAN single point with electric field gradients, 2 runs (8 atoms, spin-polarised): 2.0 min (2,048 k-points) and 3.7 min (5,324 k-points) on 16 vCPUs."]}}